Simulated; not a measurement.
{"formula": "YSc2O4", "space_group": "Cmcm", "property": "optical response and colour of a metal", "method": {"name": "r²SCAN", "program": "dft", "known_error": "In our tests on 21 metals, its reflectance near 633 nm missed the measured one by 4 percentage points in the median, but by 19 to 28 in copper, TiN and AuAl₂, and in an earlier test by 38 in VN."}, "notes": ["The spectrum is that of independent particles, without local fields or spin–orbit coupling. The free electrons' damping isn't calculated, but taken as 0.1 eV. The transitions between bands are smeared by 0.1 eV, and their lifetimes, which would smooth peaks and dips, are left out.", "A reflectance is a flat surface's at normal incidence, and the colour is that of its mirror reflection in daylight. They and ε are means over polarisations. The film is free-standing and has that mean ε, and the sunlight is AM1.5G. The sphere is far smaller than the wavelength, and a value for a range is a mean over photon energy. The dip is the lowest clear local minimum from 390 to 750 nm, and its place is only rough.", "The lowest plasmon is taken as the first energy at which ε₁ rises through zero with an ε₂ under 2, or under 5 if that zero is sharp. The strongest peak of energy loss can lie far higher."], "structure": {"cell": {"a": 3.12, "b": 10.33, "c": 10.291}, "sites": [["Y", "4c", 0, 0.1207, 0.25], ["Sc", "8f", 0, 0.3713, 0.0688], ["O", "4a", 0, 0, 0], ["O", "4c", 0, 0.4611, 0.25], ["O", "8f", 0, 0.2737, 0.6149]], "relaxed_in": "r²SCAN", "starting_structure": "a calculated one from the Alexandria database"}, "values": {"unscreened_plasma_energy_of_free_electrons_eV": 2.85, "least_unscreened_plasma_energy_over_polarisations_eV": 1.42, "polarisation_of_plasmon_and_onset": "along a", "lowest_plasmon_eV": 2.25, "interband_onset_eV": 0.49, "width_of_clear_window_above_plasmon_eV": 3.54, "reflectance_percent": {"450 nm": 4, "550 nm": 16, "633 nm": 37, "650 nm": 40}, "permittivity_at_633_nm": {"ε1": -0.46, "ε2": 1.6}, "dip_in_reflectance": {"wavelength_nm": 460, "reflectance_percent": 4}, "interband_ε2": {"0.5 eV": 6.7, "0.75 eV": 11, "1 eV": 11, "1.25 eV": 6.0, "1.5 eV": 3.9, "2 eV": 1.4, "3 eV": 0.45, "5 eV": 0.06}, "plasmonic_quality_−ε1/ε2_at_633_nm": 0.28, "colour_CIELAB": {"L*": 50, "a*": 23, "b*": 43, "C*": 49}, "sunlight_absorbed_by_an_opaque_piece_percent": 63, "daylight_through_a_10_nm_film_percent": 88, "width_of_hyperbolic_range_eV": 0.61, "absorption_of_a_small_sphere_in_water_um2_per_um3": {"400 to 700 nm": 17, "700 to 1350 nm": 22}, "mean_interband_ε2_from_800_to_2500_nm": 8.1}, "ground_state": {"method": "r²SCAN", "program": "dft", "energy_above_hull_meV_per_atom": 32, "magnetic_order": "none"}, "notes_on_the_results": {"notes": ["The free electrons' plasma energy is 2.85 eV (4.3 along a, 1.4 along b and 1.9 along c). The plasmon is given for light polarised along a, where the crystal conducts best. With the transitions between bands, the lowest plasmon lies at 2.25 eV, where that polarisation's ε₁ rises through zero and ε₂, with the free electrons' part, is 0.79. By axis, the lowest plasmons are: 2.25 eV along a, 2.30 eV (a zero at 0.30 eV is too damped) along b and 1.17 eV along c.", "Up to 8 eV, the mean ε₂ of the transitions between bands has local peaks of 12 at 0.9 eV and 4.7 at 6.7 eV. For light polarised along a, the ε₂ of the transitions between bands first reaches 1 at 0.49 eV. It stays under 1 from the plasmon up to 5.79 eV, which is a clear window of 3.54 eV.", "At 633 nm, by axis, ε is −1.4 + 1.1i along a, −2.4 + 2.4i along b and 2.4 + 1.4i along c. Depending on the polarisation, it reflects 51% along a, 51% along b and 8% along c, a contrast of 43 points.", "Between 0.5 and 5 eV, a small sphere of it in water absorbs with its most prominent peak at 1.71 eV, where its cross-section for each volume is 49 μm² per μm³ and ε is −3.1 + 1.5i for the polarisation that absorbs most. The sphere's plasmon needs ε₁ near −3.5 and a small ε₂.", "From 1.41 eV to 2.02 eV the crystal is hyperbolic: ε₁ is negative for one polarisation and positive for another, and in both larger in size than ε₂. The loss matters least at 1.88 eV, where ε is −1.8 + 1.2i along a, −3.3 + 3.1i along b and 2.3 + 1.5i along c. Its lower end is set by the positive ε₁, and just beyond it ε is 1.6 + 1.7i along c. Its upper end is set by the negative ε₁, and just beyond it ε is −1.0 + 1.0i along a. The next widest such range is from 0.35 to 0.73 eV."]}, "run_times": {"this_property": ["r²SCAN single point with independent-particle optics (14 atoms, 450 k-points, 84 empty bands): 22 min on 4 vCPUs (AMD EPYC)."]}}